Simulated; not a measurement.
{"material": "amorphous Hf₀.₅Ti₀.₅O₁.₇₁N₀.₁₉ on Ga₂AsSb", "family": "amorphous insulators on silicon, germanium and other cubic channels", "design": {"channel": "Ga2AsSb", "host": "Ti", "guest": "Hf", "share": 0.5, "nitrogen": 0.1}, "what": "one periodic stack of amorphous Hf₀.₅Ti₀.₅O₁.₇₁N₀.₁₉ and Ga₂AsSb(001), with two interfaces", "formula": "Ga48Hf24Ti24As20N10O93Sb20", "method": "A stack is periodic, with two abrupt interfaces on Ga₂AsSb(001), and has no native oxide, interlayer, hydrogen or fixed charge. Both of the channel's faces end in Ga. The insulator has just enough extra anions to take the electrons of the faces' cut bonds. The channel is an unstrained, ordered cell of eight atoms, and not a random alloy. The insulator was melted and quenched between the faces by the learned potential PET-MAD, with every mass set to 25 u, under restraints that keep the channel whole, its back bonds free of anions, the anions apart and the film unpolarised. Then r²SCAN relaxed it for up to about eight steps at one k-point, with the channel's inner planes held, and lined up the two sides by the potentials at their atoms. The insulator's edges are medians over 6 cells of the glass alone, which PET-MAD quenched and r²SCAN relaxed. They are from PBE0 with 1/ε∞ of exact exchange, in one snapshot of PET-MAD's zero-point and 300 K vibrations. The channel's edges are HSE06's at r²SCAN's lattice, with the valence edge raised as spin–orbit coupling raises r²SCAN's. The code is our DFT code, but for the channel's lattice and spin–orbit shift and the glass's ε∞, which are VASP's.", "check_against_measurements": {"summary": "This method failed its check, against internal photoemission from one group on 12 channels and photoemission from seven groups on silicon. Between channels, a change in the insulator's conduction edge over the channel's valence edge was 0.68 eV off (root mean square), where 0.5 was allowed and predicting no change gives 0.70. A change of insulator was 0.69 eV off for electrons, against 0.64, and 0.87 for holes, against 0.92. Without silica, both were about twice as far off as predicting no change. Against internal photoemission, the conduction edges of insulators other than silica lay 0.5 eV too low on silicon, on average, and 0.5 eV too high on germanium. Barriers for holes were 0.7 eV too high on average, and Al₂O₃'s and HfO₂'s on silicon 0.9 to 2.3 eV too high. Nine of the alloy channels weren't compared, SiGe among them. The channel's gap, which the barrier for electrons subtracts, is unchecked, as are the density, the permittivity and the bonds.", "properties": {}}, "caveats": ["The potential feels no long-range field, and it sets where the ions near the interface end up, and so the interface's dipole. Melting eight pairs again in r²SCAN moved their mean barriers by up to 0.7 eV, and the standard errors leave that out.", "A stack has a gap if r²SCAN gives it over 0.3 eV at its one k-point. The others are averaged in, and the mean is unsound if they are the majority.", "By our own rule, a cell is partly crystallised if its cations' strongest Bragg peak is over half a perfect crystal's. Glassy ones have 0.15 to 0.4 of it, and some lie between.", "The hybrid's gaps of these glasses can miss those of real films by about 2 eV either way. Silica's is 9.9 eV against a measured 8.9 (Afanas'ev and Stesmans, 2000)."], "this_stack": {"electron_barrier_ev": 1.217, "hole_barrier_ev": 2.683, "r2scan_gap_at_one_k_point_ev": 0.591}, "mean_of_all_stacks": {"electron_barrier_ev": 1.324, "hole_barrier_ev": 2.575, "percent_with_a_gap": 100.0}, "partly_crystallised": false, "strongest_bragg_peak_of_the_cations": 0.23, "mean_atom_of_the_channel_faces": {"bonds_to_insulator_anions": 2.125, "bonds_to_insulator_cations": 0.125, "bonds_along_the_face": 0.0, "share_with_under_four_bonds": 0.0}, "largest_force_left_ev_angstrom": 0.125, "quench_ps": 13.8, "structure_from_learned_potential": {"lattice_angstrom": [[11.814, 0.0, 0.0], [0.0, 11.814, 0.0], [0.0, 0.0, 30.694]], "sites_fractional": [["Ga", 0.0122, 0.0175, 0.4909], ["Ga", 0.2255, 0.2139, 0.4865], ["Ga", 0.0199, 0.48, 0.4782], ["Ga", 0.2605, 0.7696, 0.4663], ["Ga", 0.4784, 0.964, 0.4797], ["Ga", 0.7803, 0.2899, 0.5025], ["Ga", 0.5282, 0.4872, 0.4762], ["Ga", 0.6893, 0.7364, 0.4907], ["As", 0.1362, 0.3622, 0.4312], ["Sb", 0.3772, 0.1228, 0.435], ["As", 0.1161, 0.8853, 0.4328], ["Sb", 0.3766, 0.6088, 0.4303], ["As", 0.6447, 0.3647, 0.4339], ["Sb", 0.862, 0.1263, 0.4424], ["As", 0.6165, 0.8646, 0.4324], ["Sb", 0.8719, 0.6329, 0.445], ["Ga", 0.001, 0.2413, 0.3883], ["Ga", 0.2393, 0.0021, 0.385], ["Ga", 0.0033, 0.7494, 0.3882], ["Ga", 0.2372, 0.4945, 0.3831], ["Ga", 0.5133, 0.2519, 0.3864], ["Ga", 0.7417, 0.0, 0.3882], ["Ga", 0.5045, 0.743, 0.3836], ["Ga", 0.7491, 0.5064, 0.3881], ["As", 0.125, 0.125, 0.3368], ["Sb", 0.375, 0.375, 0.3368], ["As", 0.125, 0.625, 0.3368], ["Sb", 0.375, 0.875, 0.3368], ["As", 0.625, 0.125, 0.3368], ["Sb", 0.875, 0.375, 0.3368], ["As", 0.625, 0.625, 0.3368], ["Sb", 0.875, 0.875, 0.3368], ["Ga", 0.0087, 0.0, 0.2887], ["Ga", 0.2413, 0.25, 0.2887], ["Ga", 0.0087, 0.5, 0.2887], ["Ga", 0.2413, 0.75, 0.2887], ["Ga", 0.5087, 0.0, 0.2887], ["Ga", 0.7413, 0.25, 0.2887], ["Ga", 0.5087, 0.5, 0.2887], ["Ga", 0.7413, 0.75, 0.2887], ["As", 0.125, 0.375, 0.2406], ["Sb", 0.375, 0.125, 0.2406], ["As", 0.125, 0.875, 0.2406], ["Sb", 0.375, 0.625, 0.2406], ["As", 0.625, 0.375, 0.2406], ["Sb", 0.875, 0.125, 0.2406], ["As", 0.625, 0.875, 0.2406], ["Sb", 0.875, 0.625, 0.2406], ["Ga", 0.0087, 0.25, 0.1924], ["Ga", 0.2413, 0.0, 0.1924], ["Ga", 0.0087, 0.75, 0.1924], ["Ga", 0.2413, 0.5, 0.1924], ["Ga", 0.5087, 0.25, 0.1924], ["Ga", 0.7413, 0.0, 0.1924], ["Ga", 0.5087, 0.75, 0.1924], ["Ga", 0.7413, 0.5, 0.1924], ["As", 0.125, 0.125, 0.1443], ["Sb", 0.375, 0.375, 0.1443], ["As", 0.125, 0.625, 0.1443], ["Sb", 0.375, 0.875, 0.1443], ["As", 0.625, 0.125, 0.1443], ["Sb", 0.875, 0.375, 0.1443], ["As", 0.625, 0.625, 0.1443], ["Sb", 0.875, 0.875, 0.1443], ["Ga", 0.0038, 0.0038, 0.0966], ["Ga", 0.246, 0.2487, 0.0962], ["Ga", 0.0083, 0.5012, 0.096], ["Ga", 0.2476, 0.7482, 0.0942], ["Ga", 0.5047, 0.0014, 0.0953], ["Ga", 0.7373, 0.2552, 0.0946], ["Ga", 0.5093, 0.5001, 0.0951], ["Ga", 0.7466, 0.7449, 0.0959], ["As", 0.1364, 0.3826, 0.0509], ["Sb", 0.3638, 0.1197, 0.0434], ["As", 0.1177, 0.8747, 0.0512], ["Sb", 0.3833, 0.6265, 0.0422], ["As", 0.6071, 0.3649, 0.0479], ["Sb", 0.8763, 0.1305, 0.0458], ["As", 0.6272, 0.8733, 0.0512], ["Sb", 0.8722, 0.6159, 0.0449], ["Ga", 0.026, 0.2585, 0.0049], ["Ga", 0.1959, 0.0139, 0.9995], ["Ga", 0.0161, 0.7451, 0.0025], ["Ga", 0.2215, 0.5234, 0.9966], ["Ga", 0.4879, 0.2154, 0.9831], ["Ga", 0.717, 0.0187, 0.0045], ["Ga", 0.541, 0.7392, 0.9975], ["Ga", 0.7165, 0.495, 0.003], ["O", 0.3363, 0.9744, 0.7797], ["Hf", 0.6859, 0.9369, 0.747], ["O", 0.8234, 0.2454, 0.9018], ["O", 0.8967, 0.456, 0.5859], ["O", 0.625, 0.4283, 0.874], ["O", 0.0586, 0.586, 0.748], ["N", 0.1245, 0.6461, 0.9762], ["O", 0.5078, 0.8112, 0.7428], ["O", 0.9496, 0.6896, 0.8185], ["O", 0.9768, 0.804, 0.7456], ["Ti", 0.186, 0.2556, 0.6447], ["Hf", 0.2685, 0.7395, 0.6699], ["Ti", 0.3738, 0.8184, 0.7724], ["O", 0.2782, 0.0185, 0.8672], ["Ti", 0.5619, 0.0343, 0.9262], ["O", 0.9664, 0.1239, 0.8037], ["Ti", 0.9359, 0.9279, 0.5944], ["Ti", 0.3222, 0.8312, 0.5564], ["Ti", 0.4897, 0.8844, 0.6695], ["O", 0.7332, 0.8075, 0.783], ["O", 0.6173, 0.1135, 0.5957], ["O", 0.7038, 0.9381, 0.9506], ["O", 0.8001, 0.5519, 0.7796], ["Ti", 0.944, 0.6374, 0.8723], ["Hf", 0.1678, 0.6054, 0.5673], ["O", 0.5803, 0.0192, 0.794], ["O", 0.4523, 0.4408, 0.527], ["O", 0.6448, 0.6253, 0.9737], ["O", 0.132, 0.877, 0.8193], ["O", 0.2928, 0.4282, 0.7627], ["O", 0.4406, 0.1622, 0.833], ["O", 0.2987, 0.9936, 0.5609], ["O", 0.679, 0.6449, 0.7091], ["Ti", 0.9322, 0.626, 0.5982], ["O", 0.6919, 0.825, 0.5387], ["O", 0.4143, 0.6404, 0.7813], ["Hf", 0.0576, 0.5224, 0.6899], ["O", 0.6427, 0.272, 0.7968], ["O", 0.4731, 0.9633, 0.6175], ["O", 0.1971, 0.626, 0.8223], ["Ti", 0.8324, 0.3099, 0.6787], ["Ti", 0.3696, 0.3611, 0.5732], ["O", 0.9634, 0.9291, 0.5374], ["O", 0.7919, 0.8365, 0.7021], ["O", 0.2783, 0.7487, 0.9023], ["N", 0.8427, 0.2198, 0.5562], ["Ti", 0.9616, 0.8171, 0.6831], ["O", 0.7301, 0.3252, 0.6294], ["O", 0.0905, 0.1537, 0.675], ["O", 0.4344, 0.2582, 0.7492], ["Ti", 0.1852, 0.3943, 0.8898], ["O", 0.0942, 0.9941, 0.6044], ["O", 0.6148, 0.7119, 0.8733], ["Ti", 0.1619, 0.6305, 0.9194], ["Ti", 0.9537, 0.0954, 0.7027], ["N", 0.1135, 0.1277, 0.5157], ["Hf", 0.4837, 0.5936, 0.562], ["Ti", 0.8298, 0.8603, 0.9286], ["O", 0.3049, 0.2342, 0.5444], ["Ti", 0.6064, 0.1412, 0.828], ["O", 0.3654, 0.8619, 0.4955], ["N", 0.9034, 0.7852, 0.621], ["N", 0.2375, 0.5748, 0.6863], ["O", 0.1042, 0.2543, 0.5942], ["Hf", 0.1173, 0.0455, 0.7974], ["Hf", 0.1007, 0.7246, 0.7808], ["O", 0.1902, 0.969, 0.941], ["O", 0.6271, 0.1313, 0.9787], ["O", 0.8234, 0.7042, 0.9103], ["O", 0.4738, 0.2746, 0.5944], ["O", 0.2446, 0.752, 0.6043], ["O", 0.9242, 0.3631, 0.4968], ["O", 0.9302, 0.8503, 0.971], ["O", 0.0031, 0.6619, 0.551], ["O", 0.0692, 0.0492, 0.8712], ["Hf", 0.1746, 0.1346, 0.9115], ["O", 0.7455, 0.4297, 0.9461], ["Hf", 0.4638, 0.7679, 0.891], ["O", 0.8644, 0.1677, 0.6533], ["O", 0.9659, 0.367, 0.9698], ["O", 0.4419, 0.715, 0.675], ["O", 0.6227, 0.8209, 0.6334], ["O", 0.1183, 0.1502, 0.9753], ["Hf", 0.9811, 0.3337, 0.5579], ["O", 0.0555, 0.7471, 0.8958], ["O", 0.5204, 0.0123, 0.535], ["O", 0.9295, 0.2411, 0.7262], ["Hf", 0.5187, 0.629, 0.727], ["N", 0.5102, 0.3384, 0.9423], ["O", 0.4343, 0.0906, 0.9441], ["O", 0.3254, 0.9106, 0.6786], ["O", 0.4932, 0.8213, 0.9505], ["O", 0.4693, 0.4717, 0.701], ["O", 0.7689, 0.6066, 0.6061], ["O", 0.0559, 0.2723, 0.8926], ["O", 0.721, 0.3014, 0.7222], ["Hf", 0.6316, 0.9328, 0.5808], ["O", 0.0716, 0.5816, 0.6244], ["N", 0.2746, 0.1257, 0.6293], ["Ti", 0.1772, 0.0968, 0.5717], ["Hf", 0.3386, 0.2803, 0.8014], ["Ti", 0.4119, 0.4459, 0.9094], ["Hf", 0.8169, 0.2085, 0.7745], ["Ti", 0.7219, 0.4503, 0.5904], ["O", 0.9087, 0.6556, 0.6877], ["O", 0.8132, 0.054, 0.7382], ["Ti", 0.4025, 0.0002, 0.833], ["O", 0.5854, 0.4832, 0.7745], ["O", 0.4531, 0.7627, 0.5686], ["O", 0.5137, 0.9492, 0.8783], ["N", 0.2624, 0.4868, 0.9337], ["O", 0.271, 0.2696, 0.9077], ["Ti", 0.6494, 0.315, 0.9154], ["O", 0.1533, 0.3702, 0.6924], ["Hf", 0.7296, 0.4433, 0.816], ["O", 0.0887, 0.0201, 0.7338], ["O", 0.7643, 0.108, 0.8276], ["O", 0.6143, 0.1604, 0.8908], ["O", 0.1037, 0.4646, 0.5337], ["Hf", 0.1708, 0.0, 0.6667], ["Ti", 0.7649, 0.1637, 0.6025], ["Hf", 0.9031, 0.1186, 0.8665], ["O", 0.3242, 0.5344, 0.5788], ["O", 0.8707, 0.9675, 0.8907], ["O", 0.2062, 0.1875, 0.803], ["O", 0.3043, 0.3666, 0.635], ["O", 0.9209, 0.4271, 0.6755], ["O", 0.2452, 0.7657, 0.7446], ["O", 0.5856, 0.618, 0.5071], ["Hf", 0.4341, 0.1074, 0.5849], ["O", 0.7008, 0.4014, 0.5369], ["O", 0.854, 0.333, 0.8158], ["Hf", 0.5613, 0.3557, 0.7357], ["O", 0.3935, 0.8276, 0.8327], ["Hf", 0.8329, 0.6998, 0.7542], ["O", 0.4763, 0.5837, 0.9101], ["Hf", 0.1713, 0.8748, 0.8845], ["Ti", 0.2993, 0.4417, 0.6929], ["Ti", 0.3092, 0.5391, 0.804], ["O", 0.8208, 0.5179, 0.8718], ["Hf", 0.9222, 0.3847, 0.9107], ["O", 0.1178, 0.827, 0.6737], ["Hf", 0.678, 0.5909, 0.9082], ["O", 0.581, 0.9773, 0.6972], ["N", 0.0516, 0.5147, 0.8922], ["O", 0.7928, 0.9964, 0.5966], ["Hf", 0.7455, 0.7203, 0.6543], ["N", 0.3269, 0.4231, 0.8503], ["O", 0.5781, 0.5164, 0.603], ["O", 0.9565, 0.9709, 0.6646], ["O", 0.2273, 0.7229, 0.5243]]}, "structure_after_r2scan": {"lattice_angstrom": [[11.814, 0.0, 0.0], [0.0, 11.814, 0.0], [0.0, 0.0, 30.694]], "sites_fractional": [["Ga", 0.0185, 0.0131, 0.4888], ["Ga", 0.227, 0.2196, 0.4843], ["Ga", 0.0216, 0.481, 0.4768], ["Ga", 0.2615, 0.7709, 0.4653], ["Ga", 0.4807, 0.9638, 0.4781], ["Ga", 0.7829, 0.2909, 0.4996], ["Ga", 0.5305, 0.4887, 0.4745], ["Ga", 0.6939, 0.7366, 0.4893], ["As", 0.1368, 0.3626, 0.43], ["Sb", 0.3796, 0.1247, 0.4346], ["As", 0.1184, 0.8858, 0.4314], ["Sb", 0.3762, 0.6091, 0.4304], ["As", 0.6472, 0.3656, 0.4328], ["Sb", 0.8647, 0.1244, 0.4427], ["As", 0.6183, 0.8639, 0.4314], ["Sb", 0.8744, 0.6327, 0.4448], ["Ga", 0.0006, 0.2405, 0.3877], ["Ga", 0.2423, 0.0044, 0.3845], ["Ga", 0.0035, 0.7491, 0.3876], ["Ga", 0.2385, 0.4955, 0.3824], ["Ga", 0.5144, 0.2528, 0.3859], ["Ga", 0.742, 0.0007, 0.3878], ["Ga", 0.5042, 0.7428, 0.3833], ["Ga", 0.7506, 0.5079, 0.3875], ["As", 0.125, 0.125, 0.3368], ["Sb", 0.375, 0.375, 0.3368], ["As", 0.125, 0.625, 0.3368], ["Sb", 0.375, 0.875, 0.3368], ["As", 0.625, 0.125, 0.3368], ["Sb", 0.875, 0.375, 0.3368], ["As", 0.625, 0.625, 0.3368], ["Sb", 0.875, 0.875, 0.3368], ["Ga", 0.0087, 0.0, 0.2887], ["Ga", 0.2413, 0.25, 0.2887], ["Ga", 0.0087, 0.5, 0.2887], ["Ga", 0.2413, 0.75, 0.2887], ["Ga", 0.5087, 0.0, 0.2887], ["Ga", 0.7413, 0.25, 0.2887], ["Ga", 0.5087, 0.5, 0.2887], ["Ga", 0.7413, 0.75, 0.2887], ["As", 0.125, 0.375, 0.2406], ["Sb", 0.375, 0.125, 0.2406], ["As", 0.125, 0.875, 0.2406], ["Sb", 0.375, 0.625, 0.2406], ["As", 0.625, 0.375, 0.2406], ["Sb", 0.875, 0.125, 0.2406], ["As", 0.625, 0.875, 0.2406], ["Sb", 0.875, 0.625, 0.2406], ["Ga", 0.0087, 0.25, 0.1924], ["Ga", 0.2413, 0.0, 0.1924], ["Ga", 0.0087, 0.75, 0.1924], ["Ga", 0.2413, 0.5, 0.1924], ["Ga", 0.5087, 0.25, 0.1924], ["Ga", 0.7413, 0.0, 0.1924], ["Ga", 0.5087, 0.75, 0.1924], ["Ga", 0.7413, 0.5, 0.1924], ["As", 0.125, 0.125, 0.1443], ["Sb", 0.375, 0.375, 0.1443], ["As", 0.125, 0.625, 0.1443], ["Sb", 0.375, 0.875, 0.1443], ["As", 0.625, 0.125, 0.1443], ["Sb", 0.875, 0.375, 0.1443], ["As", 0.625, 0.625, 0.1443], ["Sb", 0.875, 0.875, 0.1443], ["Ga", 0.0028, 0.0049, 0.0965], ["Ga", 0.2459, 0.2492, 0.0962], ["Ga", 0.0071, 0.5024, 0.0961], ["Ga", 0.2471, 0.7484, 0.0943], ["Ga", 0.5034, 0.0024, 0.0952], ["Ga", 0.7376, 0.2543, 0.0944], ["Ga", 0.5075, 0.5002, 0.0947], ["Ga", 0.7453, 0.7461, 0.0961], ["As", 0.1368, 0.3858, 0.0506], ["Sb", 0.3631, 0.1211, 0.0424], ["As", 0.118, 0.8763, 0.0509], ["Sb", 0.3821, 0.6276, 0.0412], ["As", 0.6067, 0.3649, 0.0466], ["Sb", 0.8756, 0.1306, 0.0445], ["As", 0.6264, 0.8748, 0.0506], ["Sb", 0.8711, 0.6178, 0.0443], ["Ga", 0.0249, 0.2614, 0.0054], ["Ga", 0.1954, 0.0158, 0.9992], ["Ga", 0.0135, 0.7489, 0.0026], ["Ga", 0.2186, 0.5266, 0.9962], ["Ga", 0.491, 0.2237, 0.9847], ["Ga", 0.7156, 0.0192, 0.0037], ["Ga", 0.5389, 0.7429, 0.997], ["Ga", 0.7157, 0.4984, 0.0023], ["O", 0.3384, 0.9756, 0.7787], ["Hf", 0.6894, 0.9369, 0.7456], ["O", 0.8182, 0.2539, 0.9006], ["O", 0.8994, 0.4576, 0.5833], ["O", 0.623, 0.4313, 0.8727], ["O", 0.0612, 0.5897, 0.7459], ["N", 0.1221, 0.6496, 0.9755], ["O", 0.5115, 0.8122, 0.7424], ["O", 0.9515, 0.6905, 0.8167], ["O", 0.9799, 0.8046, 0.7436], ["Ti", 0.1891, 0.2563, 0.6425], ["Hf", 0.2717, 0.7425, 0.6691], ["Ti", 0.3769, 0.8216, 0.7717], ["O", 0.2759, 0.0202, 0.8663], ["Ti", 0.5581, 0.0427, 0.926], ["O", 0.9668, 0.1288, 0.8029], ["Ti", 0.9396, 0.9297, 0.5928], ["Ti", 0.3253, 0.8339, 0.555], ["Ti", 0.4923, 0.8859, 0.6677], ["O", 0.7364, 0.8069, 0.7812], ["O", 0.6213, 0.1154, 0.5928], ["O", 0.7016, 0.9392, 0.9497], ["O", 0.8041, 0.5512, 0.7775], ["Ti", 0.9415, 0.6413, 0.871], ["Hf", 0.1713, 0.6084, 0.5661], ["O", 0.588, 0.0223, 0.7917], ["O", 0.456, 0.4409, 0.5253], ["O", 0.6428, 0.6288, 0.9724], ["O", 0.1303, 0.8793, 0.8183], ["O", 0.2923, 0.431, 0.7623], ["O", 0.4407, 0.1624, 0.8305], ["O", 0.3028, 0.995, 0.5594], ["O", 0.6824, 0.648, 0.7076], ["Ti", 0.9352, 0.6271, 0.5963], ["O", 0.6957, 0.827, 0.5369], ["O", 0.4162, 0.6412, 0.78], ["Hf", 0.0596, 0.5238, 0.6881], ["O", 0.6432, 0.2739, 0.7947], ["O", 0.4776, 0.9661, 0.6161], ["O", 0.1972, 0.627, 0.821], ["Ti", 0.8346, 0.3104, 0.6766], ["Ti", 0.3723, 0.363, 0.5707], ["O", 0.9678, 0.9284, 0.536], ["O", 0.7955, 0.8396, 0.6998], ["O", 0.2735, 0.7528, 0.9009], ["N", 0.8456, 0.2213, 0.5542], ["Ti", 0.9636, 0.8194, 0.6818], ["O", 0.7342, 0.3265, 0.6272], ["O", 0.0945, 0.1551, 0.6736], ["O", 0.4345, 0.2632, 0.748], ["Ti", 0.1812, 0.3972, 0.8883], ["O", 0.0993, 0.9956, 0.6018], ["O", 0.6093, 0.7135, 0.8724], ["Ti", 0.1583, 0.6343, 0.9187], ["Ti", 0.9565, 0.0969, 0.7015], ["N", 0.1193, 0.1253, 0.5125], ["Hf", 0.487, 0.5951, 0.5599], ["Ti", 0.8292, 0.8675, 0.9275], ["O", 0.3051, 0.2387, 0.5416], ["Ti", 0.6093, 0.143, 0.8266], ["O", 0.3671, 0.8624, 0.4937], ["N", 0.907, 0.7868, 0.6193], ["N", 0.2398, 0.5762, 0.6841], ["O", 0.1048, 0.2529, 0.5919], ["Hf", 0.1156, 0.0488, 0.7968], ["Hf", 0.103, 0.7266, 0.7796], ["O", 0.1865, 0.971, 0.9404], ["O", 0.6256, 0.1329, 0.9774], ["O", 0.8208, 0.7111, 0.908], ["O", 0.4755, 0.2748, 0.5922], ["O", 0.2489, 0.7526, 0.6032], ["O", 0.9278, 0.3622, 0.4945], ["O", 0.9294, 0.853, 0.9695], ["O", 0.0059, 0.6633, 0.5491], ["O", 0.07, 0.0541, 0.8698], ["Hf", 0.1728, 0.1368, 0.9117], ["O", 0.7447, 0.4368, 0.9448], ["Hf", 0.4602, 0.7709, 0.8911], ["O", 0.8679, 0.1687, 0.6514], ["O", 0.9643, 0.3696, 0.9699], ["O", 0.4445, 0.7178, 0.6743], ["O", 0.626, 0.8221, 0.6317], ["O", 0.1188, 0.1543, 0.9751], ["Hf", 0.9838, 0.3355, 0.5557], ["O", 0.052, 0.7494, 0.8946], ["O", 0.5237, 0.0125, 0.5331], ["O", 0.9311, 0.2416, 0.7244], ["Hf", 0.5225, 0.6304, 0.7268], ["N", 0.5073, 0.3429, 0.9411], ["O", 0.431, 0.0989, 0.9433], ["O", 0.3277, 0.9139, 0.6761], ["O", 0.4893, 0.8238, 0.9501], ["O", 0.4715, 0.4753, 0.7002], ["O", 0.7723, 0.6093, 0.6041], ["O", 0.0492, 0.2754, 0.8918], ["O", 0.7228, 0.3032, 0.7202], ["Hf", 0.6359, 0.934, 0.5789], ["O", 0.0741, 0.5821, 0.6226], ["N", 0.2779, 0.1288, 0.6272], ["Ti", 0.1793, 0.1006, 0.569], ["Hf", 0.3394, 0.2818, 0.8007], ["Ti", 0.4083, 0.449, 0.9083], ["Hf", 0.8183, 0.2108, 0.7729], ["Ti", 0.726, 0.452, 0.5881], ["O", 0.9108, 0.6574, 0.6858], ["O", 0.8156, 0.0551, 0.7372], ["Ti", 0.4009, 0.0028, 0.8332], ["O", 0.5887, 0.4857, 0.7731], ["O", 0.4565, 0.7644, 0.5664], ["O", 0.5107, 0.9545, 0.8781], ["N", 0.2553, 0.4875, 0.9318], ["O", 0.2671, 0.2717, 0.9038], ["Ti", 0.6467, 0.3207, 0.9139], ["O", 0.1561, 0.3735, 0.6907], ["Hf", 0.732, 0.4465, 0.815], ["O", 0.0857, 0.0229, 0.7333], ["O", 0.7665, 0.1153, 0.8278], ["O", 0.61, 0.1667, 0.8895], ["O", 0.1065, 0.4661, 0.532], ["Hf", 0.1718, 0.0019, 0.6641], ["Ti", 0.7683, 0.1652, 0.6003], ["Hf", 0.9057, 0.1297, 0.8662], ["O", 0.3271, 0.5363, 0.576], ["O", 0.8718, 0.9797, 0.8916], ["O", 0.2075, 0.189, 0.7998], ["O", 0.3048, 0.3692, 0.6324], ["O", 0.9247, 0.4266, 0.6727], ["O", 0.2485, 0.7667, 0.7434], ["O", 0.5883, 0.6197, 0.505], ["Hf", 0.4387, 0.1079, 0.5827], ["O", 0.7062, 0.4056, 0.5342], ["O", 0.8555, 0.3361, 0.8133], ["Hf", 0.5636, 0.3571, 0.7347], ["O", 0.396, 0.8297, 0.8317], ["Hf", 0.8361, 0.6994, 0.7523], ["O", 0.4686, 0.5869, 0.9091], ["Hf", 0.166, 0.8788, 0.8841], ["Ti", 0.3016, 0.4435, 0.691], ["Ti", 0.3109, 0.5415, 0.803], ["O", 0.8184, 0.5234, 0.8701], ["Hf", 0.9173, 0.3904, 0.9117], ["O", 0.1205, 0.8285, 0.6722], ["Hf", 0.678, 0.597, 0.9077], ["O", 0.5842, 0.9776, 0.6959], ["N", 0.0478, 0.5188, 0.8907], ["O", 0.7966, 0.9979, 0.5944], ["Hf", 0.7484, 0.7218, 0.6525], ["N", 0.3272, 0.4261, 0.8494], ["O", 0.5822, 0.5185, 0.6006], ["O", 0.9629, 0.9729, 0.6622], ["O", 0.227, 0.7275, 0.5234]]}, "definitions": "The barrier for holes is the channel's valence edge less the insulator's, and that for electrons is the insulator's conduction edge less the channel's. By our own rule, the glass's valence edge passes over one filled level for every 20 anions, which in oxides usually puts it 0.2 to 0.7 eV under the highest, and with nitrogen can put it further. Its conduction edge passes over up to as many empty levels that are spread over fewer than ten atoms.", "run_times": ["r²SCAN and HSE06 on the channel's crystal in our DFT code (8 atoms): 91 s on 16 vCPUs (AMD EPYC).", "melt, quench and vibrations of the glass with PET-MAD, 6 runs (99 atoms): 1,106 to 1,254 s each on 4 vCPUs (Intel Xeon).", "r²SCAN relaxation of the glass in our DFT code, 6 runs (99 atoms): 275 to 883 s each on 16 vCPUs (AMD EPYC, Intel Xeon).", "levels of the glass in our DFT code, once with HSE06 and twice with dielectric-dependent PBE0, 6 runs (99 atoms): 352 to 771 s each on 16 vCPUs (AMD EPYC).", "melt and quench of the insulator on the channel with PET-MAD, 10 runs (239 atoms): 547 to 1,084 s each on 16 vCPUs (AMD EPYC, Intel Xeon).", "r²SCAN relaxation of the stack in our DFT code, 10 runs (239 atoms): 339 to 561 s each on 16 vCPUs (AMD EPYC, Intel Xeon)."]}